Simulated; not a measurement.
{"series": "Responses to fields and strains: Hf0.5Zr0.5O2 with 2 X on cation sites and 2 anion vacancies, in a cell of 32 formula units, as a (111) film at +2% strain", "what_changes": "the element X", "about": "These values are gathered from the members' own records, and the series may have further members that aren't given here. A pair of members is compared in the methods that have both. The methods disagree on it if two put it in opposite orders, each by more than any stated margin, and it's otherwise too close to tell if one is within that margin. Signs are counted likewise. A percentage is null where the mean size is within the margin. Agreement between methods doesn't show that they're right.", "quantities": [{"quantity": "the polar phase's static permittivity normal to the film", "methods_and_checks": ["DFT, for one domain at 0 K, from structures that the learned potential PET-MAD proposed. Each functional has its own relaxations. Against measurements, the static permittivity of stress-free cells in r²SCAN+rVV10 had errors of −31 to +145% (8 values) in HfO2 and its alloys and −11 to +27% (6 values) in ZrO2 and its alloys."], "members": [{"member": "Sr", "note": "In r²SCAN and PBEsol the polar cell lies 30 to 34% of the way from the pure phase to the tetragonal phase, so its piezoelectric constants can be far from an undistorted one's. The polar phase's ions don't respond linearly to fields of ±1 MV/cm in r²SCAN+rVV10, so its linear values may hold only for much smaller ones. The polar phase's atoms moved further after its cell was relaxed, which leaves a stress of 1.5 GPa in PBEsol.", "r²SCAN+rVV10": 26.9, "r²SCAN": 29.8, "PBEsol": 30.8, "LDA": 30.3}, {"member": "Mg", "r²SCAN+rVV10": 26.2, "r²SCAN": 26.7, "PBEsol": 27.2, "LDA": 26.6}, {"member": "Ca", "r²SCAN+rVV10": 26.3, "r²SCAN": 26.7, "PBEsol": 28.3, "LDA": 26.1}, {"member": "Ba", "note": "In every method the polar cell lies 27 to 31% of the way from the pure phase to the tetragonal phase, so its piezoelectric constants can be far from an undistorted one's.", "r²SCAN+rVV10": 27.0, "r²SCAN": 31.4, "PBEsol": 29.9, "LDA": 26.2}], "agreement": {"margin": 0.3, "all methods": {"on_each_member's_sign": {"agree": 4, "disagree": 0}, "on_each_pair's_order": {"agree": 2, "disagree": 3, "too_close_to_tell": 1}}, "r²SCAN against r²SCAN+rVV10": {"on_each_member's_sign": {"agree": 4, "disagree": 0}, "on_each_pair's_order": {"agree": 4, "disagree": 0, "too_close_to_tell": 2}, "mean_difference": 2.05, "mean_absolute_difference_as_percent_of_the_mean_size": 7.7, "mean_absolute_difference_in_changes_between_members_as_percent_of_their_mean_size": 480.0}, "PBEsol against r²SCAN+rVV10": {"on_each_member's_sign": {"agree": 4, "disagree": 0}, "on_each_pair's_order": {"agree": 4, "disagree": 0, "too_close_to_tell": 2}, "mean_difference": 2.45, "mean_absolute_difference_as_percent_of_the_mean_size": 9.2, "mean_absolute_difference_in_changes_between_members_as_percent_of_their_mean_size": 320.0}, "LDA against r²SCAN+rVV10": {"on_each_member's_sign": {"agree": 4, "disagree": 0}, "on_each_pair's_order": {"agree": 2, "disagree": 1, "too_close_to_tell": 3}, "mean_difference": 0.7, "mean_absolute_difference_as_percent_of_the_mean_size": 4.5, "mean_absolute_difference_in_changes_between_members_as_percent_of_their_mean_size": 440.0}}}, {"quantity": "the polar phase's e33, in C/m²", "methods_and_checks": ["DFT, for one domain at 0 K, from structures that the learned potential PET-MAD proposed. Each functional has its own relaxations. Signs are for an axis along the polarisation, as counted from the fluorite structure. This quantity wasn't checked against measurements in HfO2 or ZrO2."], "members": [{"member": "Sr", "note": "In r²SCAN and PBEsol the polar cell lies 30 to 34% of the way from the pure phase to the tetragonal phase, so its piezoelectric constants can be far from an undistorted one's. The polar phase's ions don't respond linearly to fields of ±1 MV/cm in r²SCAN+rVV10, so its linear values may hold only for much smaller ones. The polar phase's atoms moved further after its cell was relaxed, which leaves a stress of 1.5 GPa in PBEsol.", "r²SCAN": -1.67, "PBEsol": -1.17, "LDA": -1.28}, {"member": "Mg", "r²SCAN": -0.71, "PBEsol": -0.67, "LDA": -0.64}, {"member": "Ca", "PBEsol": -0.79, "LDA": -0.78}, {"member": "Ba", "note": "In every method the polar cell lies 27 to 31% of the way from the pure phase to the tetragonal phase, so its piezoelectric constants can be far from an undistorted one's.", "r²SCAN": -2.63, "PBEsol": -2.01, "LDA": -1.53}]}, {"quantity": "the polar phase's d33 with its plane clamped, in pm/V", "methods_and_checks": ["DFT, for one domain at 0 K, from structures that the learned potential PET-MAD proposed. Each functional has its own relaxations. Signs are for an axis along the polarisation, as counted from the fluorite structure. This quantity wasn't checked against measurements in HfO2 or ZrO2."], "members": [{"member": "Sr", "note": "In r²SCAN and PBEsol the polar cell lies 30 to 34% of the way from the pure phase to the tetragonal phase, so its piezoelectric constants can be far from an undistorted one's. The polar phase's ions don't respond linearly to fields of ±1 MV/cm in r²SCAN+rVV10, so its linear values may hold only for much smaller ones. The polar phase's atoms moved further after its cell was relaxed, which leaves a stress of 1.5 GPa in PBEsol.", "PBEsol": 3.1, "LDA": 8.23}, {"member": "Mg", "r²SCAN": 3.65, "PBEsol": 3.9, "LDA": 4.48}, {"member": "Ca", "r²SCAN": 3.09, "PBEsol": 4.75, "LDA": 3.26}, {"member": "Ba", "note": "In every method the polar cell lies 27 to 31% of the way from the pure phase to the tetragonal phase, so its piezoelectric constants can be far from an undistorted one's.", "r²SCAN": 0.27, "PBEsol": 0.2, "LDA": -0.75}]}, {"quantity": "the tetragonal phase's static permittivity normal to the film, with its fourfold axis at about 55° to the film's normal", "methods_and_checks": ["DFT, for one domain at 0 K, from structures that the learned potential PET-MAD proposed. Each functional has its own relaxations. Against measurements, the static permittivity of stress-free cells in r²SCAN+rVV10 had errors of −31 to +145% (8 values) in HfO2 and its alloys and −11 to +27% (6 values) in ZrO2 and its alloys."], "members": [{"member": "Sr", "note": "In every method the tetragonal cell has distorted with the cell's own period, and only 22% of the Hf and Zr that could have eight bonds keep them. That can halve its permittivity.", "r²SCAN+rVV10": 24.2, "r²SCAN": 25.1, "PBEsol": 26.0, "LDA": 24.0}, {"member": "Mg", "note": "In every method the tetragonal cell has distorted with the cell's own period, and only 40% of the Hf and Zr that could have eight bonds keep them. That can halve its permittivity.", "r²SCAN+rVV10": 23.5, "r²SCAN": 24.7, "PBEsol": 25.0, "LDA": 23.1}, {"member": "Ca", "note": "In every method the tetragonal cell has distorted with the cell's own period, and only 22 to 31% of the Hf and Zr that could have eight bonds keep them. That can halve its permittivity.", "r²SCAN+rVV10": 23.9, "r²SCAN": 26.9, "PBEsol": 25.4, "LDA": 23.9}, {"member": "Ba", "note": "In every method the tetragonal cell has distorted with the cell's own period, and only 27 to 31% of the Hf and Zr that could have eight bonds keep them. That can halve its permittivity.", "r²SCAN+rVV10": 26.7, "r²SCAN": 30.7, "PBEsol": 29.5, "LDA": 26.9}], "agreement": {"margin": 0.3, "all methods": {"on_each_member's_sign": {"agree": 4, "disagree": 0}, "on_each_pair's_order": {"agree": 5, "disagree": 1}}, "r²SCAN against r²SCAN+rVV10": {"on_each_member's_sign": {"agree": 4, "disagree": 0}, "on_each_pair's_order": {"agree": 5, "disagree": 0, "too_close_to_tell": 1}, "mean_difference": 2.28, "mean_absolute_difference_as_percent_of_the_mean_size": 9.3, "mean_absolute_difference_in_changes_between_members_as_percent_of_their_mean_size": 112.1}, "PBEsol against r²SCAN+rVV10": {"on_each_member's_sign": {"agree": 4, "disagree": 0}, "on_each_pair's_order": {"agree": 5, "disagree": 0, "too_close_to_tell": 1}, "mean_difference": 1.9, "mean_absolute_difference_as_percent_of_the_mean_size": 7.7, "mean_absolute_difference_in_changes_between_members_as_percent_of_their_mean_size": 42.4}, "LDA against r²SCAN+rVV10": {"on_each_member's_sign": {"agree": 4, "disagree": 0}, "on_each_pair's_order": {"agree": 5, "disagree": 0, "too_close_to_tell": 1}, "mean_difference": -0.1, "mean_absolute_difference_as_percent_of_the_mean_size": 0.8, "mean_absolute_difference_in_changes_between_members_as_percent_of_their_mean_size": 20.2}}}, {"quantity": "the monoclinic phase's static permittivity normal to the film, with its long axis (when stress-free) at about 55° to the film's normal, its twofold axis at about 55° to the film's normal and the normal within its obtuse angle", "methods_and_checks": ["DFT, for one domain at 0 K, from structures that the learned potential PET-MAD proposed. Each functional has its own relaxations. Against measurements, the static permittivity of stress-free cells in r²SCAN+rVV10 had errors of −31 to +145% (8 values) in HfO2 and its alloys and −11 to +27% (6 values) in ZrO2 and its alloys."], "members": [{"member": "Sr", "r²SCAN+rVV10": 20.6, "r²SCAN": 21.0, "PBEsol": 21.4, "LDA": 20.2}, {"member": "Mg", "r²SCAN+rVV10": 19.1, "r²SCAN": 19.5, "PBEsol": 19.9, "LDA": 19.0}, {"member": "Ca", "r²SCAN+rVV10": 20.0, "r²SCAN": 20.4, "PBEsol": 20.8, "LDA": 19.6}, {"member": "Ba", "r²SCAN+rVV10": 20.9, "r²SCAN": 21.4, "PBEsol": 21.8, "LDA": 20.5}], "agreement": {"margin": 0.2, "all methods": {"on_each_member's_sign": {"agree": 4, "disagree": 0}, "on_each_pair's_order": {"agree": 6, "disagree": 0}}, "r²SCAN against r²SCAN+rVV10": {"on_each_member's_sign": {"agree": 4, "disagree": 0}, "on_each_pair's_order": {"agree": 6, "disagree": 0}, "mean_difference": 0.425, "mean_absolute_difference_as_percent_of_the_mean_size": 2.1, "mean_absolute_difference_in_changes_between_members_as_percent_of_their_mean_size": 5.0}, "PBEsol against r²SCAN+rVV10": {"on_each_member's_sign": {"agree": 4, "disagree": 0}, "on_each_pair's_order": {"agree": 6, "disagree": 0}, "mean_difference": 0.825, "mean_absolute_difference_as_percent_of_the_mean_size": 4.1, "mean_absolute_difference_in_changes_between_members_as_percent_of_their_mean_size": 5.0}, "LDA against r²SCAN+rVV10": {"on_each_member's_sign": {"agree": 4, "disagree": 0}, "on_each_pair's_order": {"agree": 6, "disagree": 0}, "mean_difference": -0.325, "mean_absolute_difference_as_percent_of_the_mean_size": 1.6, "mean_absolute_difference_in_changes_between_members_as_percent_of_their_mean_size": 15.0}}}]}